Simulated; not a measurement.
{"formula": "Nb4Co2N", "space_group": "Fd-3m", "property": "Bader charges", "method": {"name": "r²SCAN, with Bader's analysis of the density", "program": "our DFT code", "known_error": "In our tests on over 100 crystals, our DFT code's and VASP's mean charges of an element differed by 0.01 e in the median, and by about 0.3 e at most, in perchlorates, where our DFT code's match a calculation with all the electrons."}, "notes": ["Sites are numbered by element in the order of the structure's list, and are given only where an element's atoms differ by 0.05 e or more.", "A Bader charge is not an oxidation state: in a salt it's usually smaller, and in an alloy it also counts how the atoms share the space.", "Our own script averages the atoms' charges, and gives any maximum of the density on a bond between two like atoms of a non-metal or metalloid to those atoms.", "Electrons between the atoms, as in an electride, count as an atom's unless the density has a maximum there.", "The remaining notes are on the crystal's structure and ground state.", "r²SCAN can give a metal moments that are too large, or that the real one lacks, and can choose the wrong order."], "values": {"mean_charges_e": {"Nb": 0.91, "Co": -0.92, "N": -1.78}, "charges_of_unlike_sites_e": {"Nb1": 0.7, "Nb2": 0.98}, "mean_basin_volumes_Å3": {"Nb": 14.6, "Co": 14.6, "N": 10.0}}, "structure": {"origin_choice": 2, "cell": {"a": 11.601}, "sites": [["Nb", "16c", 0, 0, 0], ["Nb", "48f", 0.4385, 0.125, 0.125], ["Co", "32e", 0.2076, 0.2076, 0.2076], ["N", "16d", 0.5, 0.5, 0.5]], "relaxed_in": "r²SCAN", "starting_structure": "a calculated one from the Materials Project"}, "ground_state": {"method": "r²SCAN", "program": "our DFT code", "energy_above_hull_meV_per_atom": 0, "magnetic_order": "ferromagnetic"}, "run_times": {"this_property": ["Our DFT code, r²SCAN single point with Bader charges (28 atoms, 6×6×6 k-mesh, spin-polarised): 60 s on 16 vCPUs (AMD EPYC)."]}}